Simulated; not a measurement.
{"material": "amorphous SiO₂/largely crystalline HfO₂ with an oxide layer of 50% Al and 50% Zr", "family": "dipole layers between amorphous silica and largely crystalline hafnia", "design": {"dopant": "Al", "codopant": "Zr", "share": 50}, "added_cations_1e14_per_cm2": {"Al": 3.63, "Zr": 3.63}, "method": "Learned potentials made this structure. NEP89 quenched the two films, and PET-MAD relaxed them, and then, with every mass set to 25 u, melted the middle of the stack at 5000 K, held it at 3200 K for 4.5 ps, cooled it to 1400 K in 9 ps and then to 100 K, and relaxed it. r²SCAN at 500 eV (PAW, Γ point, dipole correction) then relaxed it for up to 12 steps, towards 0.12 eV/Å. Atoms tagged 0 stayed where the potentials put them, and those tagged 2 moved as one body. The undoped stacks' and crystalline oxides' values were calculated beforehand in the DFT code, with the same PAW files. A threshold shift is the vacuum step of a blank, which is the same stack with a layer of HfO₂, less this stack's.", "check_against_measurements": "This method missed its check: for six elements, differences between mean shifts were 0.32 V off, where 0.25 was allowed and predicting no change gives 0.44. That supports a large change's direction, and not its size. The other quantities are unchecked. Measured with Al alone, in other stacks: +40 mV for each 10¹⁴/cm² (Suarez-Segovia et al., IEEE Electron Device Letters), and +0.12 V for 0.56 nm of its oxide (Zheng et al., IEEE Transactions on Electron Devices, 2022). No measured shift was compared for Zr.", "limits": "There is no silicon channel, gate metal or fixed charge, and the layer was put at the interface by hand. The potentials have no explicit long-range electrostatics. PET-MAD's energies favour large dipoles more than r²SCAN's do, so it probably exaggerates differences between layers. The slab's free faces can set its gap. The melt's height is fixed by an assumed volume for each oxide, which the added thickness mostly repeats.", "note": "This is one small glass. Its step scatters from glass to glass by 0.6 to 1.2 V, depending on the layer, so only the mean of many is a prediction. A state's shares are as the DFT code divides it among the atoms, and another division would give other shares.", "zero_of_the_shifts": "The blank only adds HfO₂ to HfO₂, which should shift nothing, yet its vacuum step lies 0.26 ± 0.05 V from that of the stack with no layer, for an unknown cause. So the zero of these shifts is unsure by about that much, and those from the blank were mostly more negative than the measured ones.", "threshold_shift_of_all_cells_V": {"mean": 0.092, "standard_error": 0.076, "cells": 128, "mean_from_the_stack_with_no_layer": 0.357}, "r2SCAN": {"vacuum_step_hafnia_less_silica_eV": -1.182, "slab_gap_eV": 4.366, "highest_filled_state_shares": {"O": 0.95, "Si": 0.0, "Hf": 0.05, "Zr": 0.0, "Al": 0.0}, "lowest_empty_state_shares": {"O": 0.39, "Si": 0.02, "Hf": 0.28, "Zr": 0.31, "Al": 0.01}, "threshold_shift_V": -0.672, "largest_force_left_eV_per_angstrom": 1.306, "dopants": {"Al": {"effective_coordination_number": 4.0, "oxygen_bond_angstrom": 1.782, "share_of_its_oxygens_on_Si": 0.47, "share_of_its_oxygens_on_Hf": 0.27}, "Zr": {"effective_coordination_number": 5.12, "oxygen_bond_angstrom": 2.068, "share_of_its_oxygens_on_Si": 0.56, "share_of_its_oxygens_on_Hf": 0.33}}, "Si_O_Si_bridges": 38, "oxygens_on_one_Si": 20, "O_O_bonds": 0}, "structure_from_the_learned_potentials": {"cell_angstrom": [10.5, 10.5, 29.0], "elements": "O O O O O O O O O O Si O O Si O Si O Si Si Si O O Si O Si Si O O O O O O O O O Si Si Si Si O O O O Si Si Si Si O O O O O O Si O Si Si Si O Si Si O O O Si O O O O O O O Hf O O Hf O O O Hf Hf O Hf O Hf Hf Hf Hf O Hf O O Hf O O O Hf Hf Hf O O O O O O O O O O O O Hf Hf O Hf Hf O O O Hf O O Hf O O O O O Hf O O O O O O Hf O O Hf O O O O Hf O O O Zr Zr Al O Al O O Al O O Al O O Zr Zr O O O O", "tags": "0000001010011001100101110011100000010111111100110101001010111010101111111112112222111122112121221122222111122212112212111111212121221221221122221111111111111111111111", "positions_angstrom": [[5.554, 1.892, 6.326], [6.562, 4.452, 5.817], [10.26, 9.547, 7.763], [0.335, 1.472, 8.882], [4.855, 10.169, 7.69], [3.696, 0.195, 5.349], [8.386, 5.242, 11.871], [0.95, 10.071, 5.436], [8.918, 8.694, 11.53], [6.982, 8.707, 7.791], [5.445, 3.518, 6.62], [1.446, 7.243, 15.301], [6.012, 4.786, 12.954], [2.313, 3.588, 6.253], [0.058, 5.784, 8.028], [3.468, 7.411, 9.71], [2.212, 5.354, 12.869], [0.138, 5.9, 6.414], [1.889, 1.726, 8.485], [1.243, 3.898, 17.899], [4.656, 7.613, 8.595], [2.158, 7.035, 8.83], [7.196, 10.242, 15.431], [8.103, 3.795, 9.699], [2.177, 0.62, 5.81], [10.296, 10.442, 9.092], [6.758, 7.236, 12.531], [2.452, 1.193, 12.067], [10.196, 3.25, 11.5], [8.821, 9.131, 5.732], [3.919, 3.954, 6.162], [5.776, 3.847, 8.21], [0.394, 7.495, 6.064], [2.238, 0.575, 7.418], [6.264, 9.827, 5.55], [5.604, 10.362, 11.425], [7.304, 8.705, 6.178], [3.512, 2.005, 11.095], [0.903, 6.142, 9.337], [1.271, 2.65, 16.922], [8.804, 0.135, 9.754], [6.336, 5.574, 10.306], [3.158, 8.746, 10.566], [2.706, 5.032, 11.372], [7.601, 5.665, 6.26], [6.919, 4.729, 9.014], [8.559, 10.288, 11.337], [4.958, 1.316, 11.11], [7.612, 5.646, 7.882], [3.703, 6.197, 10.79], [9.173, 5.46, 5.813], [7.75, 2.725, 12.118], [2.057, 3.175, 7.801], [10.387, 9.056, 6.22], [0.583, 9.597, 10.278], [5.102, 0.3, 6.206], [6.819, 5.743, 11.878], [5.566, 8.991, 8.556], [1.503, 4.949, 10.26], [10.453, 8.31, 11.162], [8.67, 3.727, 11.251], [7.103, 7.134, 5.723], [6.516, 2.076, 17.988], [1.957, 2.213, 5.387], [4.73, 1.761, 15.134], [1.336, 4.87, 5.903], [5.767, 9.486, 10.071], [7.108, 0.082, 11.908], [3.452, 3.577, 11.392], [10.395, 6.999, 10.26], [2.943, 1.646, 9.646], [9.41, 8.094, 14.42], [4.672, 3.101, 18.204], [0.222, 3.658, 19.207], [9.37, 1.79, 17.506], [1.314, 7.253, 22.118], [1.372, 1.291, 19.877], [8.337, 7.108, 19.991], [8.314, 5.887, 23.594], [10.065, 4.588, 23.223], [4.817, 2.004, 22.121], [4.817, 5.884, 23.59], [9.97, 5.785, 19.362], [8.19, 2.105, 20.099], [1.469, 0.987, 15.724], [7.805, 2.242, 16.431], [6.563, 9.836, 23.22], [6.567, 4.591, 23.221], [4.92, 4.526, 19.72], [6.646, 0.763, 19.558], [6.563, 8.364, 21.828], [7.582, 9.489, 16.784], [1.314, 2.002, 22.122], [1.37, 6.684, 19.931], [1.313, 8.693, 23.643], [8.312, 0.635, 23.598], [4.637, 8.29, 18.032], [9.96, 1.705, 19.349], [10.062, 9.838, 23.221], [3.065, 3.113, 21.837], [10.065, 3.114, 21.835], [8.311, 8.693, 23.64], [4.818, 3.444, 23.648], [4.715, 8.675, 16.076], [8.359, 10.154, 19.338], [4.722, 7.118, 19.929], [3.486, 1.475, 17.85], [4.811, 0.634, 23.593], [10.065, 8.364, 21.831], [3.064, 8.365, 21.831], [5.949, 0.806, 15.772], [8.314, 7.252, 22.116], [3.211, 5.788, 19.566], [0.721, 5.422, 17.588], [4.814, 7.252, 22.116], [3.066, 4.588, 23.223], [10.033, 7.575, 18.073], [1.315, 5.883, 23.591], [3.325, 1.0, 15.106], [6.583, 5.722, 19.357], [0.845, 9.529, 16.303], [0.5, 2.208, 14.5], [1.421, 7.765, 17.318], [3.216, 6.797, 17.763], [8.315, 3.445, 23.648], [7.271, 3.603, 15.012], [10.062, 5.835, 21.636], [5.184, 9.892, 19.132], [8.315, 2.001, 22.123], [4.809, 1.813, 19.998], [1.314, 3.442, 23.651], [3.057, 0.586, 21.636], [6.877, 9.213, 14.242], [3.064, 5.837, 21.637], [10.06, 0.586, 21.638], [3.174, 0.416, 19.416], [4.814, 8.692, 23.644], [6.562, 0.586, 21.637], [8.264, 8.474, 18.342], [6.534, 7.413, 18.151], [1.311, 0.633, 23.595], [6.566, 5.836, 21.633], [6.567, 3.115, 21.834], [3.063, 9.839, 23.221], [5.257, 2.177, 13.683], [4.729, 9.682, 12.628], [2.779, 4.079, 18.476], [0.489, 1.809, 12.641], [5.794, 5.065, 15.487], [0.504, 8.697, 14.56], [3.218, 7.976, 13.513], [2.568, 6.454, 14.154], [8.274, 4.823, 18.903], [0.918, 8.186, 12.443], [6.632, 3.159, 13.314], [4.687, 3.13, 16.045], [5.885, 4.874, 17.459], [7.863, 7.715, 13.9], [2.671, 9.19, 18.405], [8.324, 0.858, 15.132], [2.608, 9.497, 12.331], [5.09, 8.031, 14.288], [1.261, 10.214, 13.902], [4.165, 6.096, 14.873], [6.782, 6.75, 15.03], [9.62, 0.534, 12.27]]}, "structure_after_r2SCAN": {"cell_angstrom": [10.5, 10.5, 29.0], "elements": "O O O O O O O O O O Si O O Si O Si O Si Si Si O O Si O Si Si O O O O O O O O O Si Si Si Si O O O O Si Si Si Si O O O O O O Si O Si Si Si O Si Si O O O Si O O O O O O O Hf O O Hf O O O Hf Hf O Hf O Hf Hf Hf Hf O Hf O O Hf O O O Hf Hf Hf O O O O O O O O O O O O Hf Hf O Hf Hf O O O Hf O O Hf O O O O O Hf O O O O O O Hf O O Hf O O O O Hf O O O Zr Zr Al O Al O O Al O O Al O O Zr Zr O O O O", "tags": "0000001010011001100101110011100000010111111100110101001010111010101111111112112222111122112121221122222111122212112212111111212121221221221122221111111111111111111111", "positions_angstrom": [[5.554, 1.892, 6.326], [6.562, 4.452, 5.817], [10.26, 9.547, 7.763], [0.335, 1.472, 8.882], [4.855, 10.169, 7.69], [3.696, 0.195, 5.349], [8.479, 5.222, 11.804], [0.95, 10.071, 5.436], [8.934, 8.714, 11.552], [6.982, 8.707, 7.791], [5.445, 3.518, 6.62], [1.612, 7.321, 15.119], [6.133, 4.773, 12.895], [2.313, 3.588, 6.253], [0.058, 5.784, 8.028], [3.45, 7.433, 9.678], [2.202, 5.315, 12.772], [0.138, 5.9, 6.414], [1.889, 1.726, 8.485], [1.73, 4.092, 17.537], [4.656, 7.613, 8.595], [2.145, 7.06, 8.796], [6.886, 10.327, 15.47], [8.159, 3.817, 9.616], [2.177, 0.62, 5.81], [10.296, 10.442, 9.092], [6.863, 7.257, 12.474], [2.465, 1.251, 12.033], [10.248, 3.227, 11.48], [8.821, 9.131, 5.732], [3.919, 3.954, 6.162], [5.776, 3.847, 8.21], [0.394, 7.495, 6.064], [2.238, 0.575, 7.418], [6.264, 9.827, 5.55], [5.625, 10.394, 11.375], [7.304, 8.705, 6.178], [3.54, 2.022, 11.052], [0.914, 6.151, 9.318], [1.546, 2.88, 16.583], [8.783, 0.105, 9.71], [6.372, 5.58, 10.301], [3.134, 8.78, 10.515], [2.728, 5.017, 11.285], [7.601, 5.665, 6.26], [6.919, 4.729, 9.014], [8.551, 10.298, 11.296], [4.986, 1.326, 10.999], [7.612, 5.646, 7.882], [3.701, 6.214, 10.742], [9.173, 5.46, 5.813], [7.756, 2.688, 11.916], [2.057, 3.175, 7.801], [10.387, 9.056, 6.22], [0.586, 9.604, 10.28], [5.102, 0.3, 6.206], [6.929, 5.752, 11.839], [5.566, 8.991, 8.556], [1.525, 4.925, 10.182], [10.467, 8.328, 11.171], [8.731, 3.714, 11.155], [7.103, 7.134, 5.723], [7.024, 2.024, 17.483], [1.957, 2.213, 5.387], [4.587, 1.831, 14.907], [1.336, 4.87, 5.903], [5.805, 9.463, 10.067], [7.116, 0.088, 11.906], [3.529, 3.602, 11.291], [10.446, 6.999, 10.296], [2.951, 1.628, 9.625], [9.458, 8.164, 14.546], [5.101, 3.042, 17.877], [0.822, 3.881, 18.933], [10.026, 1.462, 17.203], [1.738, 7.166, 21.735], [1.759, 1.396, 19.569], [8.679, 6.947, 19.585], [8.738, 5.8, 23.211], [10.488, 4.501, 22.84], [5.24, 1.917, 21.738], [5.24, 5.797, 23.208], [10.394, 5.848, 19.035], [8.658, 1.856, 19.668], [1.291, 1.067, 15.686], [8.479, 2.435, 16.177], [6.986, 9.75, 22.837], [6.991, 4.504, 22.838], [5.347, 4.471, 19.384], [7.051, 0.602, 19.087], [6.986, 8.277, 21.446], [7.214, 9.676, 16.937], [1.737, 1.915, 21.74], [1.792, 6.706, 19.565], [1.737, 8.606, 23.26], [8.736, 0.548, 23.215], [5.049, 8.291, 17.751], [10.481, 2.002, 19.044], [10.486, 9.751, 22.838], [3.489, 3.026, 21.454], [10.488, 3.027, 21.452], [8.735, 8.606, 23.258], [5.241, 3.357, 23.265], [4.758, 8.604, 15.807], [8.455, 9.679, 19.294], [5.173, 7.061, 19.59], [3.793, 1.511, 17.565], [5.234, 0.548, 23.21], [10.488, 8.277, 21.448], [3.488, 8.278, 21.448], [5.48, 0.601, 15.503], [8.737, 7.165, 21.733], [3.672, 5.776, 19.219], [1.149, 5.567, 17.214], [5.237, 7.165, 21.734], [3.489, 4.501, 22.84], [10.372, 7.607, 17.82], [1.739, 5.796, 23.209], [3.042, 1.386, 14.833], [7.048, 5.57, 18.973], [0.989, 9.545, 16.187], [0.006, 2.161, 14.564], [1.779, 7.822, 17.128], [3.626, 6.826, 17.478], [8.739, 3.358, 23.265], [7.453, 3.531, 14.764], [10.485, 5.748, 21.253], [5.412, 9.834, 18.99], [8.738, 1.914, 21.74], [5.306, 1.774, 19.603], [1.737, 3.355, 23.268], [3.48, 0.499, 21.254], [6.91, 9.222, 14.277], [3.488, 5.75, 21.254], [10.484, 0.499, 21.255], [3.562, 0.39, 19.09], [5.237, 8.605, 23.261], [6.985, 0.499, 21.254], [8.528, 8.372, 17.949], [6.883, 7.231, 17.759], [1.735, 0.546, 23.212], [6.99, 5.749, 21.25], [6.991, 3.028, 21.451], [3.486, 9.752, 22.838], [5.242, 2.203, 13.478], [4.732, 9.73, 12.561], [3.274, 4.161, 18.032], [0.476, 1.819, 12.698], [5.962, 5.009, 15.209], [0.582, 8.735, 14.487], [3.275, 7.95, 13.294], [2.663, 6.442, 13.994], [8.803, 4.641, 18.506], [0.9, 8.248, 12.481], [6.688, 3.08, 13.164], [4.801, 3.208, 15.785], [6.381, 4.701, 17.144], [7.95, 7.802, 13.887], [3.008, 9.203, 18.136], [8.092, 0.854, 15.127], [2.614, 9.551, 12.267], [5.162, 7.983, 14.044], [1.209, 10.33, 13.804], [4.29, 6.056, 14.619], [6.909, 6.726, 14.907], [9.634, 0.588, 12.16]]}, "run_times": ["melt and quench of 2 cells with the learned potential PET-MAD, 64 runs (166 atoms): 2,160 to 4,729 s each on 4 vCPUs (Intel Xeon).", "r²SCAN relaxation, 128 runs (166 atoms): 83 to 837 s each on 16 vCPUs (AMD EPYC, Intel Xeon).", "HSE06 single point, 4 runs (166 atoms): 379 to 714 s each on 16 vCPUs (AMD EPYC, Intel Xeon)."]}